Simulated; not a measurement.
{"formula": "PbSnTe2", "space_group": "R-3m", "property": "electronic permittivity and Born charges", "method": {"name": "HSE06 perturbation theory, with the ions held, on the structure from r²SCAN+rVV10", "program": "dft", "known_error": "In our tests of HSE06 on 19 crystals without moments, the electronic permittivity was typically 2% from the measured one, and at worst 35% too low."}, "notes": ["The indices and the reflectance, at normal incidence, hold well below the gap and above the vibrations, and the polarisability is by Clausius and Mossotti's relation. A single permittivity is a mean over directions, and the single index and the reflectance follow from the mean electronic permittivity. The principal indices are listed lowest first, and the birefringence is their spread.", "Tensors have x along a and y in the plane of a and b, and a Born tensor is that of the atom at its site's listed position, with a row for each direction of the field.", "The structure's stability wasn't tested in HSE06.", "The remaining notes are on the crystal's structure and ground state.", "Without spin–orbit coupling, the gap in r²SCAN+rVV10 of a compound of Pb, Bi or Po can be far wider than the real one, as it is in PbTe and Bi₂Te₃.", "With spin–orbit coupling a gap in r²SCAN+rVV10 is usually too narrow, so it needn't be nearer the real one than the gap without."], "caution": "Some of these results are doubtful; see the notes after them.", "values": {"electronic_permittivity": 30.0, "refractive_index": 5.48, "principal_refractive_indices": [5.471, 5.483, 5.483], "birefringence": 0.012, "reflectance_below_the_gap": 0.478, "electronic_polarisability_Å3_per_formula_unit": 28.5, "electronic_permittivity_tensor": [[30.1, 0, 0], [0, 30.1, 0], [0, 0, 29.9]], "born_charges_e": [{"site": "Pb", "mean": 6.47, "tensor": [[6.13, 0, 0], [0, 6.13, 0], [0, 0, 7.14]]}, {"site": "Sn", "mean": 6.47, "tensor": [[6.84, 0, 0], [0, 6.84, 0], [0, 0, 5.75]]}, {"site": "Te", "mean": -6.47, "tensor": [[-6.48, 0, 0], [0, -6.48, 0], [0, 0, -6.44]]}]}, "measured": ["Measured on Pb0.50Sn0.50Te (alloy, Fm-3m): electronic permittivity 39.3 (4.5e+20 carriers per cm³, 300 K, p-type, infrared reflectivity).", "Measured on Pb0.50Sn0.50Te (alloy, NaCl type, Fm-3m): electronic permittivity 39.3 (4.5e+20 carriers per cm³, 300 K, p-type, Drude fit, infrared reflectivity)."], "structure": {"cell": {"a": 4.534, "c": 22.218}, "sites": [["Pb", "3a", 0, 0, 0], ["Sn", "3b", 0, 0, 0.5], ["Te", "6c", 0, 0, 0.2473]], "relaxed_in": "r²SCAN+rVV10", "starting_structure": "a calculated one from the Materials Project"}, "ground_state": {"method": "r²SCAN+rVV10", "program": "dft", "energy_above_hull_meV_per_atom": 5, "magnetic_order": "none"}, "notes_on_the_results": {"notes": ["Where the gap without exact exchange is narrow or closed, as it is here, HSE06's electronic permittivity can be far off. In our test on PbS, as HSE06 relaxed it, it was 24% too low.", "Spin–orbit coupling closes the gap in r²SCAN+rVV10, so these values, which leave it out, may be far off."]}, "run_times": {"this_property": ["HSE06 single point (4 atoms, 64 k-points): 9 s on 16 vCPUs (AMD EPYC).", "HSE06 DFPT permittivity and Born charges with their ground state (4 atoms, 64 k-points): 5.1 min on 16 vCPUs (AMD EPYC).", "HSE06 DFPT permittivity and Born charges with their ground state (4 atoms, 256 k-points, 2,048-point non-uniform k-mesh for the field's response in a reduced basis, 3×3×3 k-mesh for the exact exchange in that response): 8.3 min on 32 vCPUs (AMD EPYC).", "Together these used 5.9 vCPU-hours."]}}